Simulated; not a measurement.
{"material": "amorphous In₉₅Si₅ oxide", "nominal_atomic_percent": {"In": 37.62, "O": 60.4, "Si": 1.98}, "how_its_cells_were_made": "The learned potential PET-MAD-S 1.6 cooled 6 melts of about 101 atoms (starting temperature 3200 to 3300 K) at 70 to 210 K/ps, with its pressure corrected to DFT's, to 45% of their starting temperature, and then to 300 K in a few ps. VASP, in r²SCAN+rVV10 without spin, then relaxed each glass's atoms and volume at 0 K. Springs kept the hot anions from pairing. So fast a quench leaves more disorder than a real glass has, and the composition may really crystallise or unmix.", "cells": 6, "density": {"method": "The volume that VASP's r²SCAN+rVV10 gave after the learned potential's quench.", "known_error": "It was 4% from the measured density (root mean square) in 45 oxide glasses and dense films.", "g_per_cm3": 6.65}, "thermal_conductivity": {"method": "Calculated by the harmonic theory of Allen and Feldman, in r²SCAN+rVV10 without spin, by our plane-wave PAW DFT code. That relaxed each cell's atoms again at its volume, to 0.003 eV/Å, and found its force constants by perturbation theory, at 500 eV and Γ. They were interpolated to 4×4×4 wavevectors, with the long-ranged forces of the Born charges. A mode's diffusivity sums its couplings to the others by the heat flux, and we gave that sum's delta function a Gaussian's standard deviation of 0.99 to 1 meV, which is four spacings of the lower half of the modes. The modes have Bose–Einstein statistics, and the structure is frozen at every temperature. Anharmonicity, the long free paths of sound waves, any electrons' heat and a film's interfaces are left out.", "known_error": "It usually reads low, and it failed its check on films. For about 55 bulk oxide glasses at room temperature, it gave a median 0.8 of the measured value, and 0.65 to 1.1 for eight in ten. About a quarter of those were measured as diffusivities, which we multiplied by our own heat capacities. For 19 oxide and nitride films the median was 0.8 too, but that range was 0.5 to 1.6, and it predicted the changes between one laboratory's films no better than assuming none. In–Zn and In–Ga–Zn oxides read 0.45 to 0.75, and no oxide of Hf or Zr could be checked. Other temperatures are nearly unchecked, and the cold values can be much lower still, as Si₃N₄'s was at 100 K.", "numerical_tests": "In tests on three to fourteen oxide cells each, other k-points, a higher cutoff or HSE06 moved the value at 300 K by under 2%. Twice the atoms moved Al₂O₃'s by 2%, and SiO₂'s by −1 ± 8%. VASP's force constants, with our own sum, agreed within 3% in two cells.", "at_300_k_w_per_m_k": 0.755, "its_standard_error_over_the_cells": 0.02, "by_cell_at_300_k_w_per_m_k": {"1": 0.82, "2": 0.787, "3": 0.752, "4": 0.701, "5": 0.733, "6": 0.735}, "thermal_diffusivity_at_300_k_mm2_per_s": 0.309, "by_temperature_w_per_m_k": {"100 K": 0.431, "150 K": 0.562, "200 K": 0.652, "250 K": 0.713, "300 K": 0.755, "400 K": 0.804, "500 K": 0.831, "600 K": 0.847}}, "minimum_thermal_conductivity": {"method": "Cahill and Pohl's formula, for comparison, with the speeds of sound from Voigt's averages of VASP's r²SCAN+rVV10 elastic constants. For those a learned potential proposed how the ions follow a strain.", "known_error": "For about 75 oxides and nitrides, the value at 300 K was a median 1.0 times the measured one, and 0.7 to 1.6 for eight in ten. Such cells' Young's moduli average about a fifth under the measured ones, so the speeds are probably a tenth low.", "longitudinal_and_transverse_speeds_km_per_s": [4.99, 2.5], "at_300_k_w_per_m_k": 0.89, "at_high_temperature_w_per_m_k": 0.99}, "thermodynamics": {"method": "Our harmonic sums over the same r²SCAN+rVV10 modes of our DFT code, at constant volume.", "known_error": "They weren't checked against measurements. They leave out anharmonicity, expansion, the glass transition and the configurational entropy.", "heat_capacity_j_per_g_k": {"100 K": 0.167, "150 K": 0.241, "200 K": 0.297, "250 K": 0.338, "300 K": 0.367, "400 K": 0.403, "500 K": 0.423, "600 K": 0.436}, "vibrational_entropy_at_300_k_j_per_k_and_mole_of_atoms": 22.1, "zero_point_energy_mev_per_atom": 62.2}, "vibrations": {"method": "Our sums over the same harmonic r²SCAN+rVV10 modes and Allen–Feldman diffusivities of our DFT code, with the cells pooled. A participation ratio is 1 where all atoms share a mode's energy equally.", "known_error": "They weren't checked against measurements. In four cells of various glasses, VASP's wavenumbers agreed within about 5 cm⁻¹ (root mean square). So small a cell describes the lowest band poorly, and overstates a localised mode's participation ratio.", "columns": ["per cent of the modes", "their mean diffusivity in mm²/s", "per cent of the conductivity at 300 K", "their mean participation ratio at Γ", "per cent of the infrared intensity at Γ, by the Born charges of every cell"], "by_wavenumber_per_cm": {"0 to 50": [2.0, 0.796, 6.6, 0.18, 0.3], "50 to 100": [9.8, 0.467, 18.6, 0.28, 1.1], "100 to 150": [12.4, 0.406, 20.1, 0.32, 2.1], "150 to 200": [9.8, 0.368, 14.0, 0.35, 4.5], "200 to 250": [8.4, 0.234, 7.4, 0.35, 5.4], "250 to 300": [6.7, 0.171, 4.1, 0.29, 8.8], "300 to 350": [6.7, 0.212, 4.8, 0.27, 10.9], "350 to 400": [6.7, 0.258, 5.4, 0.28, 16.0], "400 to 450": [6.9, 0.277, 5.6, 0.28, 15.8], "450 to 500": [7.0, 0.261, 4.9, 0.28, 11.1], "500 to 550": [6.6, 0.247, 4.0, 0.27, 6.9], "550 to 600": [6.7, 0.194, 2.9, 0.23, 4.1], "600 to 650": [4.6, 0.136, 1.3, 0.15, 3.3], "650 to 700": [2.8, 0.055, 0.3, 0.06, 1.5], "700 to 750": [0.6, 0.013, 0.0, 0.02, 0.5], "800 to 850": [0.4, 0.01, 0.0, 0.04, 0.7], "850 to 900": [0.9, 0.023, 0.0, 0.04, 2.2], "900 to 950": [0.8, 0.043, 0.0, 0.04, 3.1], "950 to 1000": [0.4, 0.023, 0.0, 0.03, 1.6], "1000 to 1050": [0.1, 0.013, 0.0, 0.02, 0.2]}}, "dielectric_response": {"method": "Perturbation theory in r²SCAN+rVV10 by our DFT code, on a shifted 2×2×2 mesh, with the ions' part from the harmonic modes at Γ. One soft mode can dominate that part in a cell, so these are medians over every cell.", "known_error": "These weren't themselves checked against measurements. In 356 oxide cells both constants were a median 2% above those of a method in VASP, whose static constant erred by about 25% against measured oxides. That one was 1.6 to 1.8 times too high for five of nine films with much La or Zr, and only 0.4 to 0.6 of the four highest measured constants, those of Nb₂O₅, SrTa₂O₆, LaLuO₃ and a bismuth borate.", "electronic_dielectric_constant": 4.36, "static_dielectric_constant": 14.7, "mean_born_charges_e": {"In": 3.24, "O": -2.13, "Si": 3.24}}, "notes_on_the_results": {"remarks": ["1 of the 6 melts showed Bragg peaks at first, and ended amorphous only when cooled again, faster."]}, "run_times": ["r²SCAN+rVV10 relaxation, perturbation theory with a field and Allen–Feldman sums in our DFT code, 6 runs (101 atoms): 649 to 772 s each on 16 vCPUs (AMD EPYC)."]}